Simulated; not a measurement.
{"formula": "Ba2TiGe2O8", "space_group": "P4bm", "property": "band gap under pressure", "method": {"name": "r²SCAN, from cells of slightly less and more volume with the shape and atoms relaxed, at 0 K", "program": "dft", "known_error": "In our tests of r²SCAN on nine mostly stiff crystals without moments, the gap's dE/d ln V was on average 1.0 eV from the measured one and its dE/dP 7 meV per GPa, though a soft crystal's error per GPa can be many times that."}, "notes": ["The remaining notes are on the crystal's structure and ground state.", "A measured crystal that otherwise matches it is reported with a distortion to a lower symmetry, which the calculated one lacks.", "In a wide-gap oxide of Ti, V, Nb, Ta, Mo or W, the gap in r²SCAN is typically 0 to 15% below the measured edge of absorption, by our tests."], "caution": "Some of these results are doubtful; see the notes after them.", "structure": {"cell": {"a": 8.762, "c": 5.366}, "sites": [["Ba", "4c", 0.172, 0.672, 0], ["Ti", "2a", 0, 0, 0.4425], ["Ge", "4c", 0.3681, 0.8681, 0.4784], ["O", "2a", 0, 0, 0.7568], ["O", "2b", 0.5, 0, 0.3416], ["O", "4c", 0.3729, 0.8729, 0.7971], ["O", "8d", 0.0807, 0.1985, 0.3297]], "relaxed_in": "r²SCAN", "starting_structure": "a calculated one from the Materials Project"}, "values": {"gap_slope_with_pressure_meV_per_GPa": null, "gap_slope_with_log_volume_eV": null, "least_direct_gap_slope_with_log_volume_eV": null, "hydrostatic_bulk_modulus_GPa": 72.6}, "ground_state": {"method": "r²SCAN", "program": "dft", "energy_above_hull_meV_per_atom": 9, "band_gap_eV": 4.5, "magnetic_order": "none"}, "notes_on_the_results": {"notes": ["With 2% less and more volume (steps of 0.02 in ln V), and the shape and atoms relaxed, the pressure changes by +1.51 and −1.40 GPa, which is a bulk modulus of 72.6 GPa. Each 1% of volume changes a by 0.19% and c by 0.62%.", "The r²SCAN gap changes by +40 meV when squeezed and by −52 meV when stretched. Those make no single slope. The squeezed side alone gives a dE/d ln V of −2.02 eV and the stretched side −2.62, and neither counts as a result.", "The least direct gap changes by +36 meV when squeezed and by −52 meV when stretched. Those make no single slope. The squeezed side alone gives a dE/d ln V of −1.82 eV and the stretched side −2.59, and neither counts as a result.", "Its elastic constants didn't settle whether the structure is mechanically stable, and these results are for it with its symmetry kept."]}, "run_times": {"this_property": ["r²SCAN relaxation in a fixed cell, 5 runs (26 atoms, 90 k-points): from 21 s (2 steps) to 48 s (5 steps) on 16 vCPUs (AMD EPYC), summing to 2.9 min.", "r²SCAN single point with band energies, 3 runs (26 atoms, 24 k-points, bands at 33 k-points): 17 to 18 s each on 16 vCPUs (AMD EPYC), summing to 52 s.", "Together these used 61 vCPU-minutes."]}}